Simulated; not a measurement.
{"formula": "CsLiPr2S4", "space_group": "Cmcm", "property": "band gap", "method": {"name": "HSE06, without phonons or spin–orbit coupling", "program": "our DFT code", "known_error": "In our tests on six semiconductors with 4f electrons in the core, HSE06's gap was narrower than the measured one, mostly an edge of absorption, by 0.35 eV on average and by up to 0.6."}, "notes": ["HSE06's band edges were sought on its k-mesh, at points where the ground state's bands lie at or near their edges, and where its own levels pointed to a narrower gap. So a place that symmetry doesn't fix is usually taken from those bands, and is only rough.", "Real 4f levels can lie within the gap, and absorb light below it.", "Coordinates of k are in the reciprocal axes of the conventional cell.", "The remaining notes are on the crystal's structure and ground state.", "Pr is calculated as trivalent, with its 4f electrons held in the core, so their moment and levels are left out. Its PAW file is pslibrary's, regenerated with an added f projector that was set by agreement with VASP."], "values": {"band_gap_eV": 2.64, "gap_type": "indirect", "valence_top_at": "near k = (0, 1, 0.33)", "conduction_bottom_at": "zone-boundary point k = (0, 1, 0)", "least_direct_gap_eV": 2.68, "least_direct_gap_at": "near k = (0, 1, 0.22)"}, "structure": {"cell": {"a": 4.208, "b": 14.246, "c": 14.441}, "sites": [["Cs", "4c", 0, 0.1044, 0.25], ["Li", "4c", 0, 0.8281, 0.25], ["Pr", "8f", 0, 0.366, 0.059], ["S", "4a", 0, 0, 0], ["S", "4c", 0, 0.4119, 0.25], ["S", "8f", 0, 0.2583, 0.6069]], "relaxed_in": "r²SCAN+rVV10", "starting_structure": "a calculated one from the Alexandria database"}, "ground_state": {"method": "r²SCAN+rVV10", "program": "our DFT code", "energy_above_hull_meV_per_atom": 0, "band_gap_eV": 2.07, "magnetic_order_without_4f_moments": "none"}, "notes_on_the_results": {"notes": ["At their nearest, the two edges' k-points lie 0.15 Å⁻¹ apart."]}, "run_times": {"this_property": ["Our DFT code, HSE06 single point with band energies (16 atoms, 24 k-points, bands at 6 k-points): 4.5 min on 16 vCPUs (Intel Xeon)."]}}